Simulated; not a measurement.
{"formula": "NiIrO4", "space_group": "Cmmm", "property": "magnetic ordering temperature, exchange couplings and magnons", "method": {"name": "r²SCAN linear response, with a classical Monte Carlo", "program": "The DFT code and UppASD 6.0.2"}, "notes": ["The spins are turned slightly, with all the electrons free to relax, and the energy is mapped on E = −Σ J e·e over pairs of unit vectors, so a positive J favours parallel spins.", "The response leaves out the U with which the crystal was relaxed.", "The Curie–Weiss temperature is much rougher than an ordering temperature, and can have the wrong sign where couplings compete.", "A coupling's neighbours are the number of such pairs that an atom of its first site has, on average.", "An element's sites are numbered as they come in the structure.", "The values leave out spin–orbit coupling.", "The remaining notes are on the crystal's structure and ground state.", "r²SCAN+U can choose the wrong magnetic order, or give one to a crystal that really has none."], "caution": "Some of these results are doubtful; see the notes after them.", "values": {"neel_temperature_K": 365, "mean_field_temperature_K": 509, "curie_weiss_temperature_K": 78, "model_keeps_the_order": true, "magnon_bandwidth_meV": 347, "fastest_magnon_speed_km_per_s": 59, "slowest_magnon_speed_km_per_s": 18, "mean_spins_with_what_they_induce_μB": {"Ni": 1.68, "Ir": 0.54}, "chief_couplings": [{"pair": "Ni–Ni", "distance_Å": 3.08, "neighbours": 2, "spins": "parallel", "J_meV": 24.4}, {"pair": "Ni–Ni", "distance_Å": 4.49, "neighbours": 4, "spins": "opposed", "J_meV": -2.0}, {"pair": "Ni–Ni", "distance_Å": 6.17, "neighbours": 2, "spins": "parallel", "J_meV": 2.2}, {"pair": "Ni–Ni", "distance_Å": 6.24, "neighbours": 2, "spins": "parallel", "J_meV": 7.0}, {"pair": "Ir–Ir", "distance_Å": 3.08, "neighbours": 2, "spins": "parallel", "J_meV": 1.1}, {"pair": "Ni–Ir", "distance_Å": 3.48, "neighbours": 4, "spins": "opposed", "J_meV": -18.6}, {"pair": "Ni–Ir", "distance_Å": 3.58, "neighbours": 4, "spins": "parallel", "J_meV": 2.7}, {"pair": "Ni–Ir", "distance_Å": 5.58, "neighbours": 4, "spins": "opposed", "J_meV": 1.3}]}, "structure": {"cell": {"a": 6.235, "b": 6.466, "c": 3.083}, "sites": [["Ni", "2a", 0, 0, 0], ["Ir", "2c", 0.5, 0, 0.5], ["O", "4h", 0.2052, 0, 0.5], ["O", "4i", 0, 0.3093, 0]], "relaxed_in": "r²SCAN+U (U = 2.4 eV on Ni)", "starting_structure": "a calculated one, made by putting other elements into a structure from the Materials Project or the Crystallography Open Database and relaxing it with the learned potential PET-OMat"}, "ground_state": {"method": "r²SCAN+U", "program": "dft", "energy_above_hull_meV_per_atom": 0, "magnetic_order": "antiferromagnetic"}, "notes_on_the_results": {"notes": ["An oxide or a halide without a gap is often a false metal, whose couplings can be far from the real crystal's.", "In this calculation it is a metal. The moment on O2 (0.11 μB) counts as induced, and not as a spin. Induced moments are by Hirshfeld's partitioning.", "All of one atom's couplings add up to: Ni +159, Ir +86.8 meV. In such a sum each counts as positive where it favours this order. The model fades them out between 12 and 24 Å, and each sum is of the faded ones, though the chief couplings are given whole. In the model, parallel spins lie 75 meV per spin above this order, with the structure held.", "In the model this order is stable against every small turn, so no spiral, canting or other order lies lower.", "Pairs with the small moments of Ir carry 71% of the couplings. Such moments change their size as they turn, which the model leaves out, so the temperatures are rough.", "The magnons are from linear spin-wave theory without anisotropy. The higher magnons would be broadened by the electrons' spin flips.", "The response is on a k-mesh of 768 points, with a smearing of 0.1 eV.", "A metal's distant couplings converge slowly. In our test on 142 metals of up to 16 atoms, by the force theorem, a k-mesh 1.5 times as fine, with the couplings faded out by 36 Å, changed the mean-field temperature by a median 1%. It changed those stiffnesses and magnon speeds that we would give as values by a median 3%, and one in ten by over 14%, and it reversed the order's stability against small turns in 9 of the metals.", "The remaining notes are on the crystal's structure and ground state.", "The gap with spin–orbit coupling isn't given, since it didn't pass our checks.", "The crystal comes out as a metal with its U, which suits insulators: a U favours moments, and an order of charges or orbitals that would open a gap can be missed."]}, "run_times": {"this_property": ["r²SCAN single point (12 atoms, 108 k-points, spin-polarised, light settings): 19 s on 4 vCPUs (AMD EPYC).", "r²SCAN single point with exchange couplings (12 atoms, 768 k-points, spin-polarised): 12 min on 8 vCPUs (Intel Xeon).", "UppASD, classical Heisenberg Monte Carlo temperature scan with the model's ground state and spin waves (4 spins and 3,764 couplings per cell, supercells of some thousands of spins): 6.7 min on 4 vCPUs (AMD EPYC).", "Together these used 2.1 vCPU-hours."]}}